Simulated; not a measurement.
{"formula": "Nb2BAs", "space_group": "P6_3/mmc", "property": "plasma frequency and Fermi velocity", "method": {"name": "r²SCAN", "program": "The DFT code and BoltzTraP2 26.3.1", "known_error": "In our tests on 28 metals, its plasma frequencies missed the measured ones by 13% in the median and were mostly too high, most of all in the magnets Fe and FeSn, at 1.7 and 2.6 times the measured."}, "notes": ["BoltzTraP2 interpolated the bands from 2168 irreducible k-points. The sums over the Fermi surface are at 300 K, without spin–orbit coupling. The plasma frequency is Drude's, unscreened. All electrons are taken to have one mean free path λ, which isn't calculated. Correlations that make electrons heavier are left out."], "values": {"plasma_frequency_eV": 3.12, "rms_fermi_velocity_1e5_m_per_s": 4.31, "resistivity_times_mean_free_path_1e-16_ohm_m2": 23.5, "lowest_plasma_frequency_eV": 2.65, "highest_plasma_frequency_eV": 3.9, "resistivity_times_mean_free_path_along_best_axis_1e-16_ohm_m2": 17.2, "resistivity_times_mean_free_path_along_worst_axis_1e-16_ohm_m2": 28.7}, "structure": {"cell": {"a": 3.386, "c": 12.003}, "sites": [["Nb", "4f", "1/3", "2/3", 0.6006], ["B", "2a", 0, 0, 0], ["As", "2c", "1/3", "2/3", 0.25]], "relaxed_in": "r²SCAN", "starting_structure": "a calculated one from the Open Quantum Materials Database"}, "ground_state": {"method": "r²SCAN", "program": "dft", "energy_above_hull_meV_per_atom": 22, "magnetic_order": "none"}, "notes_on_the_results": {"notes": ["The plasma frequency is 2.65 eV in the ab plane and 3.90 along c, with a root mean square of 3.12. On their own k-mesh, these sums have 0.30 states per eV and atom at the Fermi level.", "The resistivity times λ is 28.7 × 10⁻¹⁶ Ω m² in the ab plane and 17.2 along c, with a harmonic mean of 23.5."]}, "run_times": {"this_property": ["r²SCAN single point with band energies, 2 runs (8 atoms, 576 k-points): 12 s (bands at 72 k-points) and 13 s (bands at 160 k-points) on 4 vCPUs (AMD EPYC).", "r²SCAN single point with band energies, 8 runs (8 atoms, 576 k-points): from 6 s (bands at 320 k-points) to 13 s (bands at 1,084 k-points) on 16 vCPUs (AMD EPYC), summing to 77 s.", "BoltzTraP2, band interpolation and Boltzmann transport, 5 runs (8 atoms, 7 bands): from 6 s (160 irreducible k-points) to 41 s (2,168 irreducible k-points) on 4 vCPUs (AMD EPYC), summing to 71 s.", "Together these used 27 vCPU-minutes."]}}